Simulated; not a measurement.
{"formula": "CrAs2F", "space_group": "P-1", "property": "orbital make-up of the electronic states", "method": {"name": "r²SCAN, with Löwdin's projections of the states", "program": "our DFT code", "known_error": "In our tests on 61 crystals, our DFT code and VASP agreed within 0.05 eV on a centre and 1 point on a share nine times in ten, but another choice of orbitals often changes a share by 10 to 60% of itself, and typically moves a centre by 0.1 eV, or by 0.3 for an early metal's d and 0.7 for a metal's p."}, "notes": ["Our DFT code projects the states on free atoms' orbitals, made orthogonal by Löwdin's method, and our own script averages over energy, so counts and shares are approximate.", "A shell's centre is the mean energy of the middle 80% of its filled states, over all its element's atoms, and its marks are the means around their 10% and 90% points. Its count includes its share of the bonds, so a formally empty shell has one too.", "What a shell has below the lowest energy that is counted, as in the 2s bands of N, O and F, is left out, so its count can be short.", "Energies are from the Fermi level, and states are counted down to −12 eV, or −17 for As 4s. A shell may have gaps between its marks, so its centre is a mean and needn't be a level. Weight in a distant band can pull a mark far out, and the centre too.", "Densities of states are of both spins, and are converged to about 5%, except beside narrow peaks and in dips. Those at the Fermi level are averaged over about 0.1 eV, so beside a steep edge they take in its tail.", "The rest of the states lies in shells that aren't named, such as most elements' outer s, or in no orbital, as between the atoms. Most metals' empty p shells aren't projected on, so their neighbours' counts and shares take in part of that weight.", "The remaining notes are on the crystal's structure and ground state.", "The crystal's structure is within 0.1 Å of space group C2/m.", "r²SCAN can give a metal moments that are too large, or that the real one lacks, and can choose the wrong order."], "values": {"filled_shells": {"Cr 3d": {"electrons_per_atom": 4.5, "centre_eV": -2.11, "lower_mark_eV": -6.0, "upper_mark_eV": -0.9}, "As 4s": {"electrons_per_atom": 1.7, "centre_eV": -10.9, "lower_mark_eV": -13.3, "upper_mark_eV": -5.9}, "As 4p": {"electrons_per_atom": 3.3, "centre_eV": -2.99, "lower_mark_eV": -6.5, "upper_mark_eV": -0.9}, "F 2p": {"electrons_per_atom": 5.6, "centre_eV": -6.75, "lower_mark_eV": -8.2, "upper_mark_eV": -4.7}}, "states_at_the_fermi_level_per_eV_per_atom": 0.2, "mean_states_per_eV_per_atom_in_ranges_from_the_fermi_level": {"−1.5 to 0 eV": 0.46, "−0.3 to 0 eV": 0.26, "0 to 0.3 eV": 0.16, "0 to 1.5 eV": 0.23}, "shares_at_the_fermi_level_percent": {"As 4p": 55, "Cr 3d": 33, "As 4s": 6, "F 2p": 2, "the rest": 4}, "states_at_the_fermi_level_per_eV_per_atom_of_its_element": {"Cr 3d": 0.26, "As 4s": 0.024, "As 4p": 0.22, "F 2p": 0.017}}, "structure": {"cell": {"a": 3.802, "b": 4.34, "c": 9.171, "alpha": 88.56, "beta": 78.1, "gamma": 82.51}, "sites": [["Cr", "2i", 0.1264, 0.4984, 0.2493], ["As", "2i", 0.2037, 0.1872, 0.4998], ["As", "2i", 0.2068, 0.9979, 0.086], ["F", "2i", 0.3658, 0.5015, 0.7666]], "relaxed_in": "r²SCAN", "starting_structure": "a calculated one from the Alexandria database"}, "ground_state": {"method": "r²SCAN", "program": "our DFT code", "energy_above_hull_meV_per_atom": 185, "magnetic_order": "antiferromagnetic"}, "notes_on_the_results": {"notes": ["Within 1.5 eV of the Fermi level the density of states, per eV and atom and averaged over about 0.1 eV, is highest (1.21) at the lower end of that range. Within 1.5 eV of the Fermi level it is lowest (0.10) at +0.70 eV.", "The remaining notes are on the crystal's structure and ground state.", "The crystal's relaxation began in space group I-42d with 8 atoms in the primitive cell, and didn't keep that symmetry."]}, "run_times": {"this_property": ["Our DFT code, r²SCAN single point with density of states (16 atoms, 160 k-points, 1,080-point k-mesh for the density of states, spin-polarised): 8.2 min on 16 vCPUs (Intel Xeon)."]}}